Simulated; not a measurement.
{"step": "SiN(C(CH3)(NCH3))(CH3)* → Me-amd* + Si*", "abbreviations": {"Me-amd": "N,N'-dimethylacetamidinate, C4H9N2"}, "face": "CsCl-type RuSi(110)", "about": "Part of a network of reactions for the thermal atomic layer deposition of RuSi on itself. The slab was cut from the crystal at rev-vdW-DF2's lattice (a = 2.931 Å), and is 6.3 Å thick, with its lowest 50% of atoms held and Ru and Si outermost. In rev-vdW-DF2 it had the lowest surface energy of 8 endings of 5 low-index faces that aren't polar, each in its smallest cell, at chemical potentials midway between those of the film's equilibria with its two neighbouring solids. In rev-vdW-DF2's tests of this slab with Cl, CO and an adatom, a finer k-mesh than the energies' moved an energy of adsorption by up to 0.03 eV (1.5%), a wider cell (where the site was the same) by 0.02 eV (1.1%), and more held layers by 0.04 eV (2.2%), where the percentages are of those energies' mean size. The film is taken to be this form of the crystal, though it may grow in another, or be amorphous.", "method": "Plane-wave PAW DFT in our DFT code. rev-vdW-DF2 made the structures and vibrations, from starts that learned potentials proposed, and r²SCAN+rVV10, optB88-vdW and RPBE are single points on those structures. optB88-vdW is close kin to rev-vdW-DF2, so their agreement shows little, and RPBE has no dispersion, so it binds large fragments too weakly. A star marks what is adsorbed. Each fragment is alone in its cell on a clean face, where a film that grows is crowded and rough. Energies are electronic, with no zero-point energy unless they say so. The slab is Ru32Si32, with its lowest 32 atoms held, in a cell of 0.97 nm² by 25 Å, with a dipole correction. Its k-mesh is 2×2 shifted for structures and 3×3 for energies, which are extrapolated from a Gaussian smearing of 0.2 eV. Each energy had a search for lower electronic states. rev-vdW-DF2's also tested for a magnet, and the other methods have spin only where it found one. Wavenumbers are with the slab held still, so by the reduced mass the stretch of a bond to one of its atoms is too low, by up to about half where that atom is much the lighter. Reactants and products are each at their lowest found, and apart, from runs that aren't among those timed here. Atoms count as bonded within 1.22 times the sum of their covalent radii plus 0.1 Å, and hollows of different stacking aren't told apart.", "search": "The learned potential PET-MAD began 18 scans and 40 guesses with the bonds half made, and refined the lowest, which it also tried at 24 other places. Another learned potential climbed from 32 copies of the lowest tops. A second search began from a low pose of SiN(C(CH3)(NCH3))(CH3)* that DFT had relaxed, and DFT also tried pulling that apart. DFT tried 1 of the lowest paths, and a lower one may exist. Moves between sites and conformers are taken to be faster than the step. One calculator jumped between all these structures, which is the likely cause of any warning on its trajectory's energy.", "known_errors": ["Against 15 barriers of small molecules on Ru, Rh, Ir and NiAl, derived from measurements (three are those of functionals that match molecular beams, one of them RPBE), the mean absolute error was 0.41 eV (46% of the mean size) in rev-vdW-DF2, 0.50 (55%) in r²SCAN+rVV10, 0.35 (39%) in optB88-vdW and 0.16 (18%) in RPBE. On average rev-vdW-DF2 put the 7 from the gas 0.56 eV (77%) too low, the 5 splittings on the surface 0.29 eV (31%) too low and the 3 recombinations 0.28 eV (22%) too high. In rev-vdW-DF2, 29 differences between them of over 0.2 eV (0.87 on average) were 58% off, and 86% had the right sign. So rev-vdW-DF2 missed our pass mark (0.2 eV and 25%, with differences under 50% off and 85% right in sign). RPBE met it. Trends between faces are barely tested. No measured case had a halogen, a precursor or a large ligand, or was on Mo or a silicide.", "A random 162 steps were searched again on PET-MAD alone, about three times as hard and from another seed. In rev-vdW-DF2 its top was over 0.1 eV lower (about 14% of a typical barrier) in 24, and that much higher in 11. Only 10 of the lower ones were converged saddles that lead to the products, and those were at most 0.5 eV lower.", "As a test of the program alone, VASP made r²SCAN+rVV10 single points on the same structures for 1099 steps of smaller fragments without spin. Its barriers differed from our DFT code's by a mean 0.004 eV (0.6% of their mean size), and by at most 0.03."], "outcome": "The top is a saddle that was converged on DFT's forces, with a negative curvature along its mode. DFT relaxations from its two sides gave the structures before and after it. Those could stop at 0.05 eV/Å, so either may be a shelf and no true minimum.", "top_above_the_reactants_eV": {"rev-vdW-DF2": 0.35, "r²SCAN+rVV10": 0.46, "optB88-vdW": 0.38, "RPBE": 0.61, "range": "0.26 eV, 58% of their mean size (0.11 eV without RPBE)"}, "reaction_energy_eV": {"rev-vdW-DF2": 0.09, "r²SCAN+rVV10": 0.13, "optB88-vdW": 0.22, "RPBE": 0.36, "range": "0.27 eV, 135% of their mean size (0.13 eV without RPBE)", "signs": "agree"}, "rates": {"about": "By transition-state theory, at kT/h over the highest in free energy of the top and the two sides, with no tunnelling, diffusion or count of equivalent paths. Where two fragments meet, a constant is per site, and is to be multiplied by both coverages. The adsorbate's atoms vibrate harmonically on a rigid slab, with imaginary modes and those under 50 cm⁻¹ raised to that, which understates the entropy of what is loosely bound.", "°C": [200, 300, 400], "forward": {"rev-vdW-DF2_zero_point_change_to_the_top_eV": -0.03, "rev-vdW-DF2_prefactor_over_the_top_at_300_°C_per_s": "2.5e+12", "log10_rate_constant_per_s": {"rev-vdW-DF2": [9.0, 9.6, 10.0], "r²SCAN+rVV10": [7.8, 8.6, 9.2], "optB88-vdW": [8.7, 9.4, 9.8], "RPBE": [6.2, 7.3, 8.1], "range": [2.8, 2.3, 1.9], "range_without_RPBE": [1.2, 1.0, 0.8]}}, "backward": {"rev-vdW-DF2_zero_point_change_to_the_top_eV": 0.0, "rev-vdW-DF2_prefactor_over_the_top_at_300_°C_per_s": "1.6e+12", "log10_rate_constant_per_s": {"rev-vdW-DF2": [9.4, 9.9, 10.3], "r²SCAN+rVV10": [8.7, 9.3, 9.7], "optB88-vdW": [10.6, 10.9, 11.1], "RPBE": [9.5, 10.0, 10.4], "range": [1.9, 1.6, 1.4], "range_without_RPBE": [1.9, 1.6, 1.4]}}}, "in_rev-vdW-DF2": {"apart": {"SiN(C(CH3)(NCH3))(CH3)*": "N to 1 Si; Si to 2 Ru and 1 Si", "Me-amd*": "N to 1 Ru (×2)", "Si*": "Si to 2 Ru and 2 Si"}, "along_the_path": {"before": {"eV_against_the_top_on_the_structures_mesh": -0.08, "parting_N11–Si16_Å": 2.0, "bonded": "N to 1 Ru; N to 1 Si; Si to 2 Ru and 1 Si"}, "top": {"eV_against_the_top_on_the_structures_mesh": 0.0, "parting_N11–Si16_Å": 2.55, "bonded": "N to 1 Ru; N to 1 Si; Si to 2 Ru and 2 Si"}, "after": {"eV_against_the_top_on_the_structures_mesh": -0.05, "parting_N11–Si16_Å": 3.08, "bonded": "N to 1 Ru; N to 1 Si; Si to 2 Ru and 2 Si"}}, "at_the_top": {"bonds_to_the_slab_Å": {"N5–Ru(s)": [2.18], "N11–Si(s)": [1.87], "Si16–Ru(s)": [2.36, 2.4], "Si16–Si(s)": [2.72, 2.77]}, "own_bonds_Å": {"C1–N5": 1.46, "N5–C6": 1.31, "C6–C7": 1.51, "C6–N11": 1.38, "N11–C12": 1.48}, "bader_charge_e": -0.18, "bader_charges_e": {"C1": 0.32, "N5": -1.1, "C6": 1.0, "C7": 0.02, "N11": -1.37, "C12": 0.3, "Si16": 0.45}, "work_function_eV": {"clean": 5.14, "with_it": 3.68}, "d_band_centre_of_the_bonded_atoms_when_clean_eV": -1.33, "largest_move_of_a_slab_atom_Å": 0.55, "wavenumbers_cm-1": "53i 66 87 109 115 152 161 182 205 221 249 273 298 332 389 452 537 568 627 806 951 1000 1018 1074 1089 1101 1112 1138 1293 1351 1373 1403 1405 1419 1427 1436 1443 1471 1541 2871 2923 2957 2966 2993 3019 3020 3029 3063", "structure_Å": "C1 0.00 0.00 2.84; H2 -0.06 0.00 3.93; H3 0.26 1.02 2.48; H4 0.82 -0.67 2.54; N5 -1.23 -0.46 2.19; C6 -2.31 -0.58 2.92; C7 -2.35 -0.22 4.39; H8 -1.84 -0.98 5.01; H9 -1.86 0.74 4.56; H10 -3.38 -0.14 4.74; N11 -3.50 -0.99 2.35; C12 -4.29 -1.95 3.15; H13 -4.64 -1.50 4.09; H14 -3.70 -2.86 3.36; H15 -5.18 -2.23 2.57; Si16 -5.36 0.65 1.82; Ru(s) -1.15 -0.66 0.02; Si(s) -3.62 -0.95 0.48; Si(s) -7.04 1.77 -0.09; Ru(s) -6.08 -0.70 -0.04; Ru(s) -4.43 1.72 -0.07"}}, "run_times": ["a search for a fragment's poses with the learned potential PET-MAD (80 atoms): 533 s on 16 vCPUs (AMD EPYC).", "a search for a step's saddles with the learned potential PET-MAD, 2 runs (80 atoms): 648 to 1,331 s each on 16 vCPUs (AMD EPYC, Intel Xeon).", "rev-vdW-DF2 search for a saddle and its ends in our DFT code, with the learned potential PET-MAD choosing the steps, 3 runs (80 atoms): 348 to 990 s each on 16 vCPUs (AMD EPYC, Intel Xeon).", "rev-vdW-DF2 relaxation of a slab in our DFT code (64 atoms): 22 s on 16 vCPUs (AMD EPYC).", "rev-vdW-DF2 single point on a slab in our DFT code, with a search for lower electronic states, 3 runs (64 to 80 atoms): 13 to 262 s each on 16 vCPUs (AMD EPYC).", "r²SCAN+rVV10 single point on a slab in our DFT code, with a search for lower electronic states, 2 runs (64 to 80 atoms): 71 to 79 s each on 16 vCPUs (AMD EPYC).", "optB88-vdW single point on a slab in our DFT code, with a search for lower electronic states, 2 runs (64 to 80 atoms): 22 to 119 s each on 16 vCPUs (AMD EPYC, Intel Xeon).", "RPBE single point on a slab in our DFT code, with a search for lower electronic states, 2 runs (64 to 80 atoms): 19 to 29 s each on 16 vCPUs (AMD EPYC).", "searches for saddles and their ends with a learned potential, and not DFT (80 atoms): 14 s on one shared H100.", "rev-vdW-DF2 force constants of an adsorbate by finite differences in our DFT code, 3 runs (80 atoms): 308 to 892 s each on 16 vCPUs (AMD EPYC, Intel Xeon)."]}